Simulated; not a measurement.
{"formula": "CaYNi8C2", "space_group": "P6/mmm", "property": "optical response and colour of a metal", "method": {"name": "r²SCAN", "program": "dft", "known_error": "In our tests on 21 metals, its reflectance near 633 nm missed the measured one by 4 percentage points in the median, but by 19 to 28 in copper, TiN and AuAl₂, and in an earlier test by 38 in VN."}, "notes": ["The spectrum is that of independent particles, without local fields or spin–orbit coupling. The free electrons' damping isn't calculated, but taken as 0.1 eV. The transitions between bands are smeared by 0.1 eV, and their lifetimes, which would smooth peaks and dips, are left out.", "A reflectance is a flat surface's at normal incidence, and the colour is that of its mirror reflection in daylight. They and ε are means over polarisations. The film is free-standing and has that mean ε, and the sunlight is AM1.5G. The sphere is far smaller than the wavelength, and a value for a range is a mean over photon energy.", "The lowest plasmon is taken as the first energy at which ε₁ rises through zero with an ε₂ under 2, or under 5 if that zero is sharp. The strongest peak of energy loss can lie far higher. Over 8 eV ε₁ often grazes zero, so the plasmon can be many eV wide, and another zero could have counted. Its energy hasn't been tested against measurement."], "structure": {"cell": {"a": 4.98, "c": 6.663}, "sites": [["Ca", "1a", 0, 0, 0], ["Y", "1b", 0, 0, 0.5], ["Ni", "2d", "1/3", "2/3", 0.5], ["Ni", "6i", 0.5, 0, 0.1956], ["C", "2c", "1/3", "2/3", 0]], "relaxed_in": "r²SCAN", "starting_structure": "a calculated one, made by putting other elements into a structure from the Materials Project or the Crystallography Open Database and relaxing it with the learned potential PET-OMat"}, "values": {"unscreened_plasma_energy_of_free_electrons_eV": 3.1, "least_unscreened_plasma_energy_over_polarisations_eV": 2.58, "polarisation_of_plasmon_and_onset": "along c", "lowest_plasmon_eV": 8.68, "interband_onset_eV": null, "reflectance_percent": {"450 nm": 53, "550 nm": 56, "633 nm": 57, "650 nm": 57}, "permittivity_at_633_nm": {"ε1": -2.0, "ε2": 22}, "interband_ε2": {"0.5 eV": 46, "0.75 eV": 51, "1 eV": 37, "1.25 eV": 28, "1.5 eV": 22, "2 eV": 21, "3 eV": 12, "5 eV": 7.6}, "plasmonic_quality_−ε1/ε2_at_633_nm": 0.09, "colour_CIELAB": {"L*": 80, "a*": -2, "b*": 2, "C*": 3}, "sunlight_absorbed_by_an_opaque_piece_percent": 41, "daylight_through_a_10_nm_film_percent": 23, "width_of_hyperbolic_range_eV": 0.0, "absorption_of_a_small_sphere_in_water_um2_per_um3": {"400 to 700 nm": 16, "700 to 1350 nm": 5.5}, "mean_interband_ε2_from_800_to_2500_nm": 37}, "ground_state": {"method": "r²SCAN", "program": "dft", "energy_above_hull_meV_per_atom": 34, "magnetic_order": "none"}, "notes_on_the_results": {"notes": ["The free electrons' plasma energy is 3.10 eV (2.6 across c and 3.9 along c). The plasmon is given for light polarised along c, where the crystal conducts best. That polarisation's ε₁ first rises through zero at 0.74 eV, but with an ε₂ of 39 that is too damped to count as a plasmon. The lowest zero that is sharp, or has little loss, is the plasmon at 8.68 eV.", "For light polarised along c, the ε₂ of the transitions between bands is already over 1 at 0.3 eV, the lowest energy that is looked at, so no onset is given. A clear window, in which it stays under 1 just above the plasmon, is looked for only where the plasmon lies under 5 eV.", "At 633 nm, by axis, ε is 2.1 + 20i across c and −10 + 25i along c. Depending on the polarisation, it reflects 52% across c and 66% along c, a contrast of 14 points.", "The absorption of a small sphere of it in water has no strong, clear peak between 0.5 and 5 eV, but rises to 68 μm² per μm³ by 5 eV. The sphere's plasmon needs ε₁ near −3.5 and a small ε₂.", "From 1.65 eV to 2.28 eV, ε₁ is negative for one polarisation and positive for another, and that is the widest of several such stretches. But to count as hyperbolic it has to be larger in size than ε₂ in both, and no such range is 0.05 eV wide. Within that stretch it comes nearest at 1.75 eV, where ε is 3.4 + 21i across c and −5.4 + 33i along c."]}, "run_times": {"this_property": ["r²SCAN single point with independent-particle optics (12 atoms, 567 k-points, 185 bands, k·p interpolation between the k-points): 1.8 min on 4 vCPUs (AMD EPYC)."]}}